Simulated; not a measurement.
{"material": "amorphous SiO₂/largely crystalline HfO₂ with an oxide layer of 75% La and 25% Ga", "family": "dipole layers between amorphous silica and largely crystalline hafnia", "design": {"dopant": "La", "codopant": "Ga", "share": 25}, "added_cations_1e14_per_cm2": {"Ga": 1.81, "La": 5.44}, "method": "Learned potentials made this structure. NEP89 quenched the two films, and PET-MAD relaxed them, and then, with every mass set to 25 u, melted the middle of the stack at 5000 K, held it at 3200 K for 4.5 ps, cooled it to 1400 K in 9 ps and then to 100 K, and relaxed it. r²SCAN at 500 eV (PAW, Γ point, dipole correction) then relaxed it for up to 12 steps, towards 0.12 eV/Å. Atoms tagged 0 stayed where the potentials put them, and those tagged 2 moved as one body. The undoped stacks' and crystalline oxides' values were calculated beforehand in the DFT code, with the same PAW files. A threshold shift is the vacuum step of a blank, which is the same stack with a layer of HfO₂, less this stack's.", "check_against_measurements": "This method missed its check: for six elements, differences between mean shifts were 0.32 V off, where 0.25 was allowed and predicting no change gives 0.44. That supports a large change's direction, and not its size. The other quantities are unchecked. No measured shift was compared for Ga.", "limits": "There is no silicon channel, gate metal or fixed charge, and the layer was put at the interface by hand. The potentials have no explicit long-range electrostatics. PET-MAD's energies favour large dipoles more than r²SCAN's do, so it probably exaggerates differences between layers. The slab's free faces can set its gap. The melt's height is fixed by an assumed volume for each oxide, which the added thickness mostly repeats.", "note": "This is one small glass. Its step scatters from glass to glass by 0.6 to 1.2 V, depending on the layer, so only the mean of many is a prediction. A state's shares are as the DFT code divides it among the atoms, and another division would give other shares.", "zero_of_the_shifts": "The blank only adds HfO₂ to HfO₂, which should shift nothing, yet its vacuum step lies 0.26 ± 0.05 V from that of the stack with no layer, for an unknown cause. So the zero of these shifts is unsure by about that much, and those from the blank were mostly more negative than the measured ones.", "threshold_shift_of_all_cells_V": {"mean": -0.557, "standard_error": 0.062, "cells": 128, "mean_from_the_stack_with_no_layer": -0.292}, "r2SCAN": {"vacuum_step_hafnia_less_silica_eV": -0.506, "slab_gap_eV": 4.066, "highest_filled_state_shares": {"O": 0.94, "Si": 0.0, "Hf": 0.05, "La": 0.01, "Ga": 0.0}, "lowest_empty_state_shares": {"O": 0.62, "Si": 0.28, "Hf": 0.01, "La": 0.07, "Ga": 0.01}, "threshold_shift_V": -0.444, "largest_force_left_eV_per_angstrom": 0.824, "dopants": {"Ga": {"effective_coordination_number": 4.76, "oxygen_bond_angstrom": 1.941, "share_of_its_oxygens_on_Si": 0.12, "share_of_its_oxygens_on_Hf": 0.75}, "La": {"effective_coordination_number": 5.93, "oxygen_bond_angstrom": 2.457, "share_of_its_oxygens_on_Si": 0.45, "share_of_its_oxygens_on_Hf": 0.59}}, "Si_O_Si_bridges": 43, "oxygens_on_one_Si": 10, "O_O_bonds": 0}, "structure_from_the_learned_potentials": {"cell_angstrom": [10.5, 10.5, 29.0], "elements": "O O O O Si O O Si O O O Si O O Si O O Si O O O O O O O O O O Si O Si O Si O O Si O Si O O O O Si O Si O O Si O O Si Si Si O O Si O O O O O Si Si O Si Si O Si Si Si O O O O O O O O O O Hf Hf Hf Hf Hf O Hf O O Hf Hf O O O O O O O O Hf O O O Hf Hf O Hf O O Hf Hf O Hf O O Hf O O O O O O Hf O O Hf Hf Hf O O Hf Hf Hf O Hf O O O O O O O O O O O O La La La La O Ga O O O La O O La O Ga O O", "tags": "01000010101100001000110010110110011101110110101010101000111111100011011021212121222121112212122222112212122111122221211112211211211122221111122111111111111111111111", "positions_angstrom": [[1.927, 1.31, 7.56], [7.697, 10.063, 13.733], [3.949, 4.829, 5.788], [0.362, 1.265, 5.439], [1.901, 1.433, 5.927], [4.692, 8.739, 5.304], [5.87, 6.985, 11.522], [2.369, 4.428, 5.918], [0.845, 2.574, 11.826], [0.579, 6.617, 7.362], [8.545, 4.002, 13.853], [6.449, 9.795, 14.885], [9.398, 4.539, 7.139], [5.057, 4.369, 7.989], [8.849, 8.543, 5.984], [2.846, 0.21, 5.412], [1.02, 0.054, 12.815], [0.757, 1.27, 8.676], [10.086, 7.746, 5.263], [2.122, 8.178, 5.783], [7.134, 2.012, 13.316], [8.261, 5.972, 12.096], [7.41, 8.107, 5.351], [7.438, 3.297, 8.365], [5.507, 3.057, 10.249], [5.612, 6.641, 6.598], [4.942, 7.859, 9.319], [1.164, 7.606, 12.412], [5.364, 5.053, 6.558], [1.194, 5.152, 10.93], [4.142, 2.88, 11.12], [6.166, 9.104, 7.422], [8.04, 3.655, 6.888], [2.857, 3.164, 10.199], [9.838, 5.677, 9.132], [9.545, 7.32, 8.992], [9.86, 1.13, 7.871], [0.334, 0.953, 11.696], [4.188, 1.297, 11.608], [0.531, 2.922, 9.263], [2.357, 2.89, 5.365], [9.191, 0.855, 11.91], [7.319, 6.462, 10.859], [6.804, 4.389, 6.077], [1.314, 3.552, 10.554], [1.598, 4.3, 7.374], [4.345, 9.155, 11.539], [5.981, 8.136, 6.115], [6.635, 0.168, 11.458], [1.528, 5.65, 5.164], [5.085, 0.066, 11.063], [9.491, 1.085, 6.284], [6.192, 3.997, 9.123], [8.904, 10.156, 5.832], [3.611, 9.394, 7.61], [0.962, 7.053, 5.845], [4.044, 3.846, 12.389], [0.456, 7.689, 9.868], [8.212, 7.504, 9.983], [0.774, 0.514, 10.12], [6.813, 5.256, 9.919], [7.687, 0.736, 12.551], [4.519, 7.649, 10.852], [8.875, 8.168, 7.558], [4.966, 9.235, 8.501], [0.256, 5.11, 7.877], [3.081, 6.926, 10.848], [1.391, 6.873, 11.028], [3.306, 9.262, 6.011], [8.737, 5.56, 13.625], [5.077, 0.022, 9.448], [8.444, 2.309, 6.064], [2.582, 6.577, 23.774], [2.61, 2.693, 19.395], [2.578, 1.328, 23.777], [1.44, 7.917, 15.222], [6.08, 9.017, 23.833], [9.696, 2.778, 20.055], [4.327, 1.367, 21.823], [7.188, 5.836, 17.942], [9.581, 5.206, 22.303], [4.33, 2.621, 23.407], [0.831, 7.869, 23.405], [1.114, 1.171, 16.391], [7.829, 7.87, 23.404], [2.546, 0.288, 20.249], [1.155, 6.861, 19.727], [9.594, 0.24, 20.17], [7.829, 1.37, 21.822], [0.83, 2.619, 23.406], [0.854, 1.482, 19.701], [2.581, 9.018, 23.836], [5.757, 7.799, 19.601], [0.832, 4.091, 22.017], [0.826, 1.369, 21.821], [2.581, 3.769, 23.834], [9.579, 6.574, 23.775], [7.827, 6.62, 21.82], [2.879, 7.651, 19.201], [4.382, 1.478, 16.292], [6.078, 6.576, 23.775], [9.58, 3.765, 23.828], [5.07, 2.543, 18.01], [2.583, 10.456, 22.308], [9.642, 9.404, 17.9], [6.08, 1.328, 23.777], [6.08, 5.206, 22.304], [4.329, 5.103, 18.06], [9.46, 5.649, 20.018], [7.542, 6.773, 19.728], [4.311, 6.393, 19.697], [7.83, 9.343, 22.017], [6.08, 10.456, 22.307], [9.581, 9.014, 23.828], [6.081, 3.768, 23.832], [8.044, 1.505, 19.684], [4.328, 6.618, 21.818], [0.273, 2.417, 15.068], [8.109, 8.426, 18.83], [7.761, 3.234, 18.452], [0.169, 8.37, 19.202], [4.33, 4.091, 22.017], [4.33, 7.868, 23.405], [10.148, 6.136, 14.164], [0.47, 2.823, 17.896], [7.831, 2.621, 23.405], [4.154, 1.328, 19.597], [9.592, 4.192, 18.583], [4.33, 9.341, 22.018], [2.585, 5.267, 20.192], [2.502, 4.16, 17.941], [0.58, 6.282, 16.029], [9.582, 10.456, 22.305], [0.834, 9.342, 22.018], [2.581, 5.206, 22.305], [7.83, 4.092, 22.016], [6.121, 0.586, 20.03], [5.037, 9.371, 14.282], [6.101, 5.278, 20.214], [0.912, 5.563, 18.115], [0.799, 0.222, 18.127], [9.58, 1.324, 23.778], [0.829, 6.617, 21.82], [2.666, 2.603, 16.665], [4.151, 0.195, 17.932], [2.723, 0.482, 15.363], [4.456, 2.857, 14.815], [8.516, 2.347, 15.608], [6.183, 9.453, 18.01], [2.249, 3.391, 14.239], [6.012, 4.021, 13.727], [6.674, 4.108, 16.048], [6.069, 4.135, 17.9], [9.996, 10.443, 15.911], [2.127, 4.996, 15.881], [7.178, 8.803, 15.911], [2.741, 9.135, 13.758], [9.708, 7.742, 16.598], [6.232, 0.708, 15.748], [9.724, 8.716, 14.428], [9.412, 4.812, 16.55], [7.79, 5.679, 16.237], [7.586, 6.332, 14.536], [8.176, 0.481, 17.963]]}, "structure_after_r2SCAN": {"cell_angstrom": [10.5, 10.5, 29.0], "elements": "O O O O Si O O Si O O O Si O O Si O O Si O O O O O O O O O O Si O Si O Si O O Si O Si O O O O Si O Si O O Si O O Si Si Si O O Si O O O O O Si Si O Si Si O Si Si Si O O O O O O O O O O Hf Hf Hf Hf Hf O Hf O O Hf Hf O O O O O O O O Hf O O O Hf Hf O Hf O O Hf Hf O Hf O O Hf O O O O O O Hf O O Hf Hf Hf O O Hf Hf Hf O Hf O O O O O O O O O O O O La La La La O Ga O O O La O O La O Ga O O", "tags": "01000010101100001000110010110110011101110110101010101000111111100011011021212121222121112212122222112212122111122221211112211211211122221111122111111111111111111111", "positions_angstrom": [[1.927, 1.31, 7.56], [7.681, 9.383, 13.422], [3.949, 4.829, 5.788], [0.362, 1.265, 5.439], [1.901, 1.433, 5.927], [4.692, 8.739, 5.304], [5.995, 6.981, 11.476], [2.369, 4.428, 5.918], [0.874, 2.537, 11.772], [0.579, 6.617, 7.362], [8.605, 3.501, 13.367], [6.509, 9.065, 14.655], [9.398, 4.539, 7.139], [5.057, 4.369, 7.989], [8.849, 8.543, 5.984], [2.846, 0.21, 5.412], [1.584, 0.156, 12.658], [0.757, 1.27, 8.676], [10.086, 7.746, 5.263], [2.122, 8.178, 5.783], [7.344, 1.408, 13.608], [8.412, 5.785, 11.911], [7.41, 8.107, 5.351], [7.438, 3.297, 8.365], [5.596, 3.253, 10.327], [5.612, 6.641, 6.598], [4.868, 7.867, 9.333], [0.922, 7.512, 12.374], [5.364, 5.053, 6.558], [1.308, 5.155, 10.809], [4.208, 2.926, 11.105], [6.166, 9.104, 7.422], [8.04, 3.655, 6.888], [2.917, 3.126, 10.173], [9.849, 5.687, 9.132], [9.603, 7.341, 8.983], [9.86, 1.13, 7.871], [0.531, 0.849, 11.689], [4.409, 1.36, 11.564], [0.564, 2.91, 9.248], [2.357, 2.89, 5.365], [9.441, 0.49, 12.063], [7.428, 6.454, 10.799], [6.804, 4.389, 6.077], [1.372, 3.529, 10.528], [1.598, 4.3, 7.374], [4.564, 9.225, 11.551], [5.981, 8.136, 6.115], [6.846, 0.226, 11.308], [1.528, 5.65, 5.164], [5.269, 0.11, 11.01], [9.491, 1.085, 6.284], [6.234, 4.081, 9.1], [8.904, 10.156, 5.832], [3.611, 9.394, 7.61], [0.962, 7.053, 5.845], [4.045, 3.781, 12.444], [0.558, 7.693, 9.789], [8.327, 7.572, 10.018], [0.818, 0.468, 10.074], [6.887, 5.42, 9.687], [7.881, 0.319, 12.578], [4.626, 7.7, 10.915], [8.875, 8.168, 7.558], [4.966, 9.235, 8.501], [0.256, 5.11, 7.877], [3.121, 7.088, 11.12], [1.396, 6.86, 11.002], [3.306, 9.262, 6.011], [8.91, 5.043, 13.328], [5.142, 0.047, 9.4], [8.444, 2.309, 6.064], [2.772, 5.965, 23.582], [2.827, 2.078, 19.205], [2.768, 0.716, 23.585], [1.513, 7.286, 15.159], [6.27, 8.405, 23.641], [9.849, 2.182, 19.874], [4.517, 0.755, 21.631], [7.511, 5.195, 17.832], [9.771, 4.594, 22.111], [4.52, 2.008, 23.215], [1.021, 7.257, 23.212], [1.247, 0.518, 16.256], [8.019, 7.258, 23.212], [2.728, -0.312, 20.059], [1.347, 6.223, 19.533], [9.774, -0.374, 19.991], [8.019, 0.758, 21.63], [1.02, 2.007, 23.213], [1.041, 0.888, 19.53], [2.771, 8.406, 23.644], [5.942, 7.178, 19.358], [1.022, 3.479, 21.824], [1.016, 0.756, 21.629], [2.771, 3.156, 23.642], [9.769, 5.962, 23.583], [8.018, 6.007, 21.628], [3.06, 7.021, 19.029], [4.54, 0.869, 16.16], [6.268, 5.964, 23.583], [9.77, 3.153, 23.636], [5.301, 1.956, 17.791], [2.773, 9.844, 22.116], [9.799, 8.719, 17.639], [6.27, 0.715, 23.585], [6.27, 4.594, 22.112], [4.531, 4.499, 17.846], [9.667, 5.048, 19.848], [7.739, 6.202, 19.567], [4.5, 5.773, 19.498], [8.02, 8.73, 21.825], [6.27, 9.844, 22.115], [9.771, 8.402, 23.636], [6.271, 3.156, 23.639], [8.242, 0.867, 19.475], [4.518, 6.005, 21.626], [0.353, 1.74, 14.975], [8.286, 7.855, 18.656], [7.967, 2.572, 18.179], [0.374, 7.683, 18.853], [4.52, 3.478, 21.825], [4.52, 7.256, 23.213], [10.382, 5.434, 13.894], [0.681, 2.238, 17.771], [8.021, 2.008, 23.213], [4.345, 0.724, 19.43], [9.766, 3.596, 18.411], [4.52, 8.728, 21.826], [2.771, 4.633, 19.98], [2.678, 3.545, 17.752], [0.779, 5.592, 15.796], [9.772, 9.844, 22.113], [1.024, 8.73, 21.826], [2.771, 4.593, 22.112], [8.02, 3.48, 21.824], [6.33, -0.035, 19.818], [5.1, 8.528, 14.149], [6.298, 4.677, 20.026], [1.085, 4.945, 17.907], [0.895, -0.383, 17.978], [9.771, 0.712, 23.585], [1.019, 6.005, 21.628], [2.81, 1.945, 16.507], [4.324, -0.415, 17.792], [2.881, -0.152, 15.258], [4.64, 2.166, 14.613], [8.653, 1.897, 15.578], [6.36, 8.868, 17.797], [2.404, 2.638, 14.059], [6.164, 3.534, 13.686], [6.913, 3.745, 15.852], [6.293, 3.585, 17.656], [10.292, 9.58, 15.707], [2.309, 4.306, 15.689], [7.378, 8.135, 15.649], [2.762, 8.635, 13.679], [9.566, 6.787, 16.379], [6.257, -0.09, 15.594], [9.61, 7.933, 14.245], [9.603, 4.089, 16.323], [8.214, 5.412, 16.136], [7.876, 5.828, 14.346], [8.403, -0.13, 17.721]]}, "run_times": ["melt and quench of 2 cells with the learned potential PET-MAD, 64 runs (164 atoms): 2,234 to 7,259 s each on 4 vCPUs (AMD EPYC, Intel Xeon).", "r²SCAN relaxation, 128 runs (164 atoms): 120 to 1,363 s each on 16 vCPUs (AMD EPYC, Intel Xeon).", "HSE06 single point, 4 runs (164 atoms): 431 to 812 s each on 16 vCPUs (AMD EPYC, Intel Xeon)."]}